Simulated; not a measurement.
{"formula": "KLiSrCl4", "space_group": "P2_1/m", "property": "electric field gradients and quadrupole couplings", "method": {"name": "r²SCAN+rVV10", "program": "dft", "known_error": "In our tests on 74 crystals, 83 quadrupole couplings of various elements lay typically 10% from the measured ones, and within 25% four times in five, though small ones can be far off."}, "notes": ["The gradients are for atoms at rest. Vzz is the tensor's principal value of largest size. A coupling is the size of eQVzz/h, for the isotope's tabulated quadrupole moment Q (Stone, IAEA, INDC(NDS)-0833, 2021). A site's number counts its element's sites in the structure's order.", "The remaining notes are on the crystal's structure and ground state.", "The gap of a halide in r²SCAN+rVV10 is typically 25 to 35% too narrow, by our tests."], "caution": "Some of these results are doubtful; see the notes after them.", "values": {"sites": {"K": {"Vzz_1e21_V_per_m2": -0.86, "asymmetry": 0.63, "isotope": "39K", "quadrupole_coupling_size_MHz": 1.26, "highest_NQR_line_MHz": 0.671}, "Li": {"Vzz_1e21_V_per_m2": -0.047, "asymmetry": 0.11, "isotope": "7Li", "quadrupole_coupling_size_MHz": 0.045, "highest_NQR_line_MHz": 0.023}, "Sr": {"Vzz_1e21_V_per_m2": 4.72, "asymmetry": 0.6, "isotope": "87Sr", "quadrupole_coupling_size_MHz": 34.8, "highest_NQR_line_MHz": 5.63}, "Cl1": {"Vzz_1e21_V_per_m2": -1.18, "asymmetry": 0.88, "Vzz_axis": "along b", "isotope": "35Cl", "quadrupole_coupling_size_MHz": 2.33, "highest_NQR_line_MHz": 1.31}, "Cl2": {"Vzz_1e21_V_per_m2": -0.46, "asymmetry": 0.85, "Vzz_axis": "at 62° to its shortest bond (to Li)", "isotope": "35Cl", "quadrupole_coupling_size_MHz": 0.917, "highest_NQR_line_MHz": 0.511}, "Cl3": {"Vzz_1e21_V_per_m2": -2.92, "asymmetry": 0.23, "Vzz_axis": "at 19° to its shortest bond (to Li)", "isotope": "35Cl", "quadrupole_coupling_size_MHz": 5.77, "highest_NQR_line_MHz": 2.91}}}, "structure": {"cell": {"a": 6.746, "b": 6.72, "c": 8.462, "beta": 108.54}, "sites": [["K", "2e", 0.2402, 0.25, 0.4373], ["Li", "2e", 0.7271, 0.25, 0.8051], ["Sr", "2e", 0.2717, 0.25, 0.9436], ["Cl", "2e", 0.9277, 0.25, 0.6353], ["Cl", "2e", 0.9291, 0.25, 0.0819], ["Cl", "4f", 0.5087, 0.4959, 0.2309]], "relaxed_in": "r²SCAN+rVV10", "starting_structure": "a calculated one from the Alexandria database"}, "ground_state": {"method": "r²SCAN+rVV10", "program": "dft", "energy_above_hull_meV_per_atom": 46, "magnetic_order": "none"}, "notes_on_the_results": {"notes": ["By Löwdin's projections, Cl1's p orbital along the axis of Vzz holds 1.91 electrons, and the two across it 1.89 each on average; Cl2's p orbital along the axis of Vzz holds 1.87 electrons, and the two across it 1.88 each on average; Cl3's p orbital along the axis of Vzz holds 1.89 electrons, and the two across it 1.86 each on average. These counts move charge from anions to cations, so they compare only between sites with like neighbours, and to about 0.03 electron. In our tests an imbalance of under 0.2 electron followed the gradient poorly.", "Where the asymmetry is near 1, Vzz's sign and axis say little."]}, "run_times": {"this_property": ["r²SCAN+rVV10 single point with electric field gradients (14 atoms, 120 k-points): 18 s on 16 vCPUs (Intel Xeon).", "r²SCAN+rVV10 single point (14 atoms, 120 k-points): 15 s on 16 vCPUs (Intel Xeon).", "Together these used 8.8 vCPU-minutes."]}}